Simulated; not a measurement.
{"formula": "MgTiCo2", "space_group": "P4/mmm", "property": "relaxed structure and formation energy", "method": {"name": "r²SCAN", "program": "dft", "known_error": "On magnetic metals in our tests, it missed measured formation enthalpies by 0.08 eV per atom and volumes by 2% on average. Its competing phases and elements may have used any of our builds. Put on one zero, their energies agreed within 0.13 meV per atom in nine of ten, but about one magnetic run in fifty ended in another state."}, "notes": ["A learned potential took the relaxation's first steps, and DFT finished it. No distortion of lower symmetry was looked for, except any that an order of spins or orbitals brings, so the crystal may be unstable against one.", "The hull is built from a list of measured and predicted phases of these elements, in the same method. Most of those were relaxed by a learned potential and then loosely by DFT, which in a few left the potential's cell as it was.", "In our tests the cohesive energies of 22 transition metals missed by 0.4 eV per atom on average, and a compound carries its elements' errors in proportion.", "The states at the Fermi level are averaged over about 0.1 eV.", "The formation energy is relative to hcp Mg, ω-Ti (lower in r²SCAN than its usual form) and ferromagnetic fcc Co (lower in r²SCAN than its usual form).", "r²SCAN puts the magnetic metals Cr, Fe and Co too low in energy beside many of their compounds, so one that has been made can seem unstable, most of all where that element is among its competing phases. In our tests, the formation energies of CoSb, Co₂P, Zr₂Co, HfCo₂, FeGe, FeSi and Cr₃Si lay about 0.1 to 0.2 eV per atom above measured ones, but those of Pt's alloys with Cr or Fe (CrPt₃, FePt, FePt₃ and Fe₃Pt) lay about as far below.", "r²SCAN can give a metal moments that are too large, or that the real one lacks, and can choose the wrong order."], "caution": "Some of these results are doubtful; see the notes after them.", "structure": {"cell": {"a": 3.002, "c": 6.014}, "sites": [["Mg", "1a", 0, 0, 0], ["Ti", "1b", 0, 0, 0.5], ["Co", "2h", 0.5, 0.5, 0.2739]], "relaxed_in": "r²SCAN", "before_relaxation": {"source": "a calculated one from the Alexandria database", "space_group": "P4/mmm", "cell": {"a": 2.981, "c": 6.015}, "sites": [["Mg", "1a", 0, 0, 0], ["Ti", "1b", 0, 0, 0.5], ["Co", "2h", 0.5, 0.5, 0.2733]]}}, "values": {"formation_energy_eV_per_atom": -0.172, "energy_above_hull_meV_per_atom": 35, "cohesive_energy_eV_per_atom": 4.13, "band_gap_eV": 0.0, "states_at_fermi_level_per_eV_per_atom": 0.26, "unenhanced_sommerfeld_coefficient_mJ_per_K2_per_mol_of_atoms": 0.62, "density_g_per_cm3": 5.82, "volume_Å3_per_atom": 13.55, "magnetic_order": "antiferromagnetic", "kind_of_order_is_decided_in_this_method": true, "net_moment_μB_per_formula_unit": 0.0, "dimensions_of_bonding": 3, "is_polar": false, "nearest_neighbours_Å": {"Ti–Co": 2.52, "Mg–Co": 2.69}, "neighbours": {"Mg": "8 Co at 2.69 Å, 4 Mg at 3.00 Å and 2 Ti at 3.01 Å", "Ti": "8 Co at 2.52 Å, 4 Ti at 3.00 Å and 2 Mg at 3.01 Å", "Co": "4 Ti at 2.52 Å, 4 Mg at 2.69 Å and 5 Co (1 at 2.72 and 4 at 3.00 Å)"}, "lowest_mixture_of_other_formulas": [{"formula": "MgTi5Co6", "space_group": "Immm", "share_of_atoms": 0.6, "formation_energy_eV_per_atom": -0.345, "structure_is_from": "Alexandria"}, {"formula": "Co", "share_of_atoms": 0.2}, {"formula": "Mg", "share_of_atoms": 0.2}], "energy_above_that_mixture_meV_per_atom": 35}, "notes_on_the_results": {"notes": ["Learned potentials relaxed some other structures of this formula and put them higher, and DFT didn't calculate them, so one may still be lower. The nearest is in space group Fm-3m, and is estimated to lie about 50 meV per atom higher.", "The relaxed crystal is itself among the listed phases, one from Alexandria.", "Its electrons could fill whole bands, but these overlap the next by at least 1.24 eV."]}, "run_times": {"relaxation_and_ground_state": ["The learned potential PET-OMat, first guess at the structure, which DFT may not use (4 atoms): 9 s on 4 vCPUs (AMD EPYC).", "r²SCAN single point (4 atoms, 192 k-points, spin-polarised): 13 s on 4 vCPUs (AMD EPYC).", "r²SCAN relaxation, 2 runs (4 atoms, spin-polarised): 20 s (648 k-points, 6 steps) and 24 s (810 k-points, 7 steps) on 4 vCPUs (AMD EPYC).", "r²SCAN relaxation, 3 runs (spin-polarised): from 16 s (8 atoms, 360 k-points, 7 steps) to 26 s (4 atoms, 3,872 k-points, 5 steps) on 16 vCPUs (AMD EPYC), summing to 64 s.", "r²SCAN single point, 13 runs (light settings): from 5 s (4 atoms, 784 k-points) to 15 s (8 atoms, 400 k-points, spin-polarised) on 4 vCPUs (AMD EPYC), summing to 2.4 min.", "r²SCAN single point, 2 runs (8 atoms, 400 k-points, spin-polarised, light settings): 6 to 7 s each on 16 vCPUs (AMD EPYC).", "r²SCAN single point with band energies (4 atoms, 3,872 k-points, bands at 364 k-points, spin-polarised): 20 s on 16 vCPUs (AMD EPYC).", "Together these used 40 vCPU-minutes."]}}